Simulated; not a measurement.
{"subject": "A step of wet etching: the Sn–O bond of Sn(OH)₃–OSn(OH)₂CH₃, attacked in water by HF with H₃O⁺, with 3 further water molecules", "context": "The cluster is a free molecule that stands for one site of a tin-oxo resist, with no lattice to hold it. A metal starts with at most four neighbours here, fewer than it has in many solids, and so may react far more easily than its film. Its levels include its uptake of water, which is taken to be fast, so they aren't like for like with a nonmetal's. It can take up only the case's own few waters, which it shares with any second metal, so it may still have too few. The etchant is met in acidified HF. Clusters and etchants are crossed systematically, so this needn't be a workable etch, and one step's rate isn't a film's etch rate.", "cluster_smiles": "[CH3][Sn]([OH])([OH])[O:2][Sn:1]([OH])([OH])[OH]", "etchant_smiles": "[FH:3].[OH3+]", "numbered_atoms": "1 is the centre, 2 leaves it, and 3 or an atom like it attacks. Protons on N, O, S and halogens are free to move, so the names are of the starting forms.", "total_charge": 1, "method": {"search": "A learned potential (OrbMol-v2), with a correction for the solvent that we fitted to DFT, searched at random for the complexes, intermediates and saddles, with protons passing directly or by way of the other molecules. It kept only paths on which the named etchant breaks the named bond, though a water may bind the centre too, and which leave the cluster's other bonds whole. So an attack by another of the molecules, on another bond or on a capping group may be faster. It also left out structures with a further bridge to a metal, which can be much lower. Most of that search ran on a quicker network that we taught to copy the potential, which then refined the lowest. A second search tried more of the waters on each metal, and other ways of sharing them and their protons, at the minima and saddles of the likelier paths, and a third did so again at those that then seemed to decide the barrier. DFT converged those that seemed clearly lower, and ωB97M-V chose among them. B3LYP-D4 binds each of a metal's ligands about 10 kJ/mol more weakly than ωB97M-V. That, and its liking for H₃O⁺, were then allowed for in choosing those forms, the paths and the side wells. All structures are closed shells, so no path by way of radicals, or of the solid's own electrons and holes, was searched.", "structures_and_vibrations": "B3LYP-D4 in PySCF, in a C-PCM continuum of water with SMD's radii (but at least 2 Å for metals), then converged the lowest candidates, followed each saddle downhill to both its ends by relaxations in short steps, and gave the vibrations, by differences of its forces. Its basis is def2-SVP on H to F, and def2-TZVP on heavier atoms without the main groups' f functions, with diffuse functions on N, chalcogens and halogens. Every structure, vibration and energy here is from DFT or beyond. ", "energies": "Final energies are single points by PySCF, in the def2-TZVPD basis with density fitting, in SMD's continuum of water at 25 °C, with SMD18's radii for Br and I and at least 2 Å for each metal. Elements past Kr have def2's scalar-relativistic core potentials, and there is no other relativity, no spin–orbit coupling and no counterpoise correction. The second continuum is C-PCM, with 1.2 times the van der Waals radii (1.32 Å for H, and at least 2.4 Å for metals) and no surface tensions. The values in a vacuum are on the same structures. There most ions with two or more negative charges don't bind their last electrons, which only the basis holds in. CCSD(T) is a composite estimate of its basis limit in a vacuum, with ωB97M-V's solvation energy added: Hartree–Fock in quadruple zeta, MP2's correlation extrapolated from triple and quadruple zeta (both by PySCF), and Psi4's DLPNO-CCSD(T) less its local MP2 in triple zeta, with its normal cut-offs, but for a tight one on pairs and looser ones on triples. The bases are jun-cc-pV(n+d)Z for H, B to F and Al to Cl, cc-pwCVnZ for the d block, and aug-cc-pwCVnZ less its highest diffuse shell for the heavier p block, with core potentials from Cu on. The d block's outer cores and the heavier p block's d shells are correlated, and other cores are frozen. On 14 small reactions of ours, the local approximation was 0.014 eV (0.6% of their mean size) from canonical CCSD(T) on average, and at most 0.04 eV (3%), and bound every complex a little too weakly.", "charges_and_bond_orders": "Charges, Wiberg's bond orders (both in intrinsic atomic orbitals) and frontier levels are ωB97M-V's in SMD. Atoms are numbered by their lines in that point's own structure, and angles are in degrees.", "free_energies": "A free energy adds to each method's energy the zero-point and thermal terms of a rigid rotor and harmonic oscillator, with Grimme's free-rotor entropy for soft modes, at 1 mol/L. Each state is the lowest arrangement that was found for it, with no symmetry number or entropy of conformers, so values are for one bond. Changes of conformer and of hydrogen bonds, the moves of protons away from an intermediate's centre or within the reactants' and products' complexes, and a metal's uptake of water are all taken to be fast.", "barriers_and_rates": "The barrier is the largest rise in free energy along the path, from the separate reactants, their complex, or any intermediate that is reached before that rise's top. B3LYP-D4, with estimated thermal terms, judges which minima off the path are so reached. But where such a minimum seemed deep enough to raise the barrier, and its way in lay within about 30 kJ/mol of that top, ωB97M-V at 25 °C settles it for all methods. Every method's barrier is along the path that is lowest by ωB97M-V, which needn't be its own lowest. Rates are Eyring's, with no tunnelling or recrossing. The continuum is that of pure water at 25 °C at every temperature, which is a rough stand-in for a hot or concentrated bath, and its own entropy is counted in the energy. Bringing molecules together costs a gas's entropy here, so a barrier from the separate reactants probably grows too fast with temperature, by roughly 15 kJ/mol in 100 K, and these rates give no reliable activation energy."}, "known_errors": "These calculations missed their check against measurements, in every method. On 31 measured rates of molecules in water, ωB97M-V's barriers are 13 kJ/mol (17%) off on average, which is over a hundredfold in rate. It orders 49 of 53 clearly different pairs of molecules' rates rightly, but its differences are about as far off as the measured ones are large. Against 19 etch rates of Si, Ge and their compounds, each taken as one site's barrier, it's 27 kJ/mol (30%) off, and orders only 16 of 21 clear pairs rightly, so it doesn't predict selectivities. Its 22 activation energies are 30 kJ/mol (51%) too low on average. No molecule tested an oxidation, fluoride's attack on Si, or any bond of Si or Ge but Si–O, and nothing tested HfO₂, ZrO₂, a low-k film or any III–V compound but AlN. For metals, ωB97M-V's barriers are 15 kJ/mol (29%) too low on average for eight exchanges on dissolved Al and Ga. Against nine etch rates of metals' oxides they are 44 (54%) too low, and order only 8 of 14 clear pairs rightly. In our own tests, three new searches in place of the one, with an earlier and less thorough way of following them up, moved 102 barriers by 4 kJ/mol (6%) on average, 13 of them by over 10, and by at most 26. Converging and vibrating the structures again in a triple-zeta basis on every atom moved 21 smaller cases' barriers by 1.2 kJ/mol (1.4%) on average, and by at most 4. The forces leave out the grid's response. Adding it, on a finer grid, moved 34 structures' free energies by 0.3 kJ/mol on average (0.4% of a typical barrier), and by at most 3.", "separate_reactants": {"about": "The zero of every level is the cluster alone at 1 mol/L, and the etchant together with its waters at 1 mol/L, each in the continuum. That leaves out the coming together of HF and H₃O⁺ from a dilute bath, whose free energy is +21 kJ/mol by ωB97M-V at 1 mol/L, from three waters round each. Its metal has taken up no more water there, so the other levels include any that it then binds.", "cluster": {"centre": "Sn6", "centre's_charge": 2.01, "centre's_neighbours": [{"atoms": "Sn6–O5", "group": "O(Sn), which leaves", "length_ang": 1.967, "bond_order": 0.71, "charge": -1.04, "hydrogen_bonds_accepted": 0}, {"atoms": "Sn6–O7", "group": "OH", "length_ang": 1.985, "bond_order": 0.7, "charge": -0.94, "hydrogen_bonds_accepted": 0, "angle_from_the_leaving_atom": 109}, {"atoms": "Sn6–O8", "group": "OH", "length_ang": 1.983, "bond_order": 0.7, "charge": -0.92, "hydrogen_bonds_accepted": 0, "angle_from_the_leaving_atom": 112}, {"atoms": "Sn6–O9", "group": "OH", "length_ang": 1.981, "bond_order": 0.7, "charge": -0.92, "hydrogen_bonds_accepted": 0, "angle_from_the_leaving_atom": 113}], "highest_filled_eV": -10.834, "lowest_empty_eV": -0.258}, "etchant_with_its_waters": {"molecules": "HF + H₃O⁺ + 3 H₂O", "highest_filled_eV": -12.274, "imaginary_modes_counted_as_real_per_cm": ["30i"]}}, "mechanism": "binding first: the metal takes a new group, beside its waters or in place of one, and the bond breaks afterwards", "lowest_path_found": [{"point": "the reactants' complex", "molecules": "Sn₂CH₁₈O₁₀²⁺ + F⁻", "free_energy_at_25_C_kJ_per_mol": {"ωB97M-V": -95.5, "PBE0-D3(BJ)": -73.0, "r²SCAN-D4": -99.5, "LC-ωPBE-D3(BJ)": -88.4, "ωB97M-V in C-PCM": -101.0}, "energy_without_thermal_terms_by_ωB97M-V_kJ_per_mol": -181.8, "centre": "Sn6", "centre's_charge": 1.97, "centre's_neighbours": [{"atoms": "Sn6–O5", "group": "OH(Sn), which leaves", "length_ang": 2.126, "bond_order": 0.41, "charge": -0.84, "hydrogen_bonds_accepted": 0}, {"atoms": "Sn6–O7", "group": "OH", "length_ang": 2.05, "bond_order": 0.54, "charge": -0.89, "hydrogen_bonds_accepted": 1, "angle_from_the_leaving_atom": 84}, {"atoms": "Sn6–O8", "group": "OH", "length_ang": 2.016, "bond_order": 0.63, "charge": -0.95, "hydrogen_bonds_accepted": 0, "angle_from_the_leaving_atom": 171}, {"atoms": "Sn6–O9", "group": "OH", "length_ang": 2.02, "bond_order": 0.62, "charge": -0.96, "hydrogen_bonds_accepted": 0, "angle_from_the_leaving_atom": 92}, {"atoms": "Sn6–O11", "group": "OH₂", "length_ang": 2.19, "bond_order": 0.34, "charge": -0.73, "hydrogen_bonds_accepted": 0, "angle_from_the_leaving_atom": 88}, {"atoms": "Sn6–O12", "group": "OH₂", "length_ang": 2.191, "bond_order": 0.35, "charge": -0.74, "hydrogen_bonds_accepted": 0, "angle_from_the_leaving_atom": 83}]}, {"point": "saddle 1", "what": "Between the two ends of its descents, Sn6–F10 forms and H21 moves from F10 to O4.", "unstable_mode_per_cm": "67i", "that_mode_mostly_changes": ["Sn6–F10"], "free_energy_at_25_C_kJ_per_mol": {"ωB97M-V": -55.4, "PBE0-D3(BJ)": -35.4, "r²SCAN-D4": -56.7, "LC-ωPBE-D3(BJ)": -47.2, "ωB97M-V in C-PCM": -62.1}, "energy_without_thermal_terms_by_ωB97M-V_kJ_per_mol": -135.7, "centre": "Sn6", "centre's_charge": 1.98, "centre's_neighbours": [{"atoms": "Sn6–O5", "group": "OH(Sn), which leaves", "length_ang": 2.177, "bond_order": 0.36, "charge": -0.83, "hydrogen_bonds_accepted": 0}, {"atoms": "Sn6–O3", "group": "OH", "length_ang": 1.998, "bond_order": 0.66, "charge": -0.94, "hydrogen_bonds_accepted": 0, "angle_from_the_leaving_atom": 85}, {"atoms": "Sn6–O7", "group": "OH", "length_ang": 2.027, "bond_order": 0.58, "charge": -0.87, "hydrogen_bonds_accepted": 1, "angle_from_the_leaving_atom": 85}, {"atoms": "Sn6–O8", "group": "OH", "length_ang": 2.027, "bond_order": 0.62, "charge": -0.95, "hydrogen_bonds_accepted": 0, "angle_from_the_leaving_atom": 172}, {"atoms": "Sn6–O9", "group": "OH", "length_ang": 2.01, "bond_order": 0.61, "charge": -0.89, "hydrogen_bonds_accepted": 1, "angle_from_the_leaving_atom": 82}, {"atoms": "Sn6–F10", "group": "FH", "length_ang": 3.162, "bond_order": 0.04, "charge": -0.59, "hydrogen_bonds_accepted": 0, "angle_from_the_leaving_atom": 88}], "other_changing_bonds": [{"atoms": "O4–H21", "length_ang": 1.346, "bond_order": 0.3}, {"atoms": "F10–H21", "length_ang": 1.042, "bond_order": 0.51}]}, {"point": "intermediate 1", "what": "an intermediate with the bond whole, and a new group other than water on the metal", "molecules": "Sn₂CH₁₆O₉F⁺ + H₂O", "free_energy_at_25_C_kJ_per_mol": {"ωB97M-V": -126.0, "PBE0-D3(BJ)": -100.7, "r²SCAN-D4": -127.1, "LC-ωPBE-D3(BJ)": -117.0, "ωB97M-V in C-PCM": -138.6}, "energy_without_thermal_terms_by_ωB97M-V_kJ_per_mol": -211.0, "centre": "Sn6", "centre's_charge": 2.0, "centre's_neighbours": [{"atoms": "Sn6–O5", "group": "OH(Sn), which leaves", "length_ang": 2.141, "bond_order": 0.38, "charge": -0.86, "hydrogen_bonds_accepted": 0}, {"atoms": "Sn6–O7", "group": "OH₂", "length_ang": 2.213, "bond_order": 0.33, "charge": -0.73, "hydrogen_bonds_accepted": 0, "angle_from_the_leaving_atom": 88}, {"atoms": "Sn6–O8", "group": "OH", "length_ang": 2.054, "bond_order": 0.53, "charge": -0.88, "hydrogen_bonds_accepted": 1, "angle_from_the_leaving_atom": 84}, {"atoms": "Sn6–O9", "group": "OH", "length_ang": 2.024, "bond_order": 0.61, "charge": -0.96, "hydrogen_bonds_accepted": 0, "angle_from_the_leaving_atom": 93}, {"atoms": "Sn6–F10", "group": "F", "length_ang": 2.018, "bond_order": 0.46, "charge": -0.69, "hydrogen_bonds_accepted": 0, "angle_from_the_leaving_atom": 171}, {"atoms": "Sn6–O12", "group": "OH", "length_ang": 2.039, "bond_order": 0.56, "charge": -0.91, "hydrogen_bonds_accepted": 1, "angle_from_the_leaving_atom": 89}]}, {"point": "saddle 2", "what": "Between the two ends of its descents, Sn6–O5 breaks.", "unstable_mode_per_cm": "101i", "that_mode_mostly_changes": ["O5–Sn6"], "free_energy_at_25_C_kJ_per_mol": {"ωB97M-V": -77.6, "PBE0-D3(BJ)": -63.8, "r²SCAN-D4": -78.7, "LC-ωPBE-D3(BJ)": -70.7, "ωB97M-V in C-PCM": -84.7}, "energy_without_thermal_terms_by_ωB97M-V_kJ_per_mol": -167.8, "centre": "Sn6", "centre's_charge": 2.02, "centre's_neighbours": [{"atoms": "Sn6–O5", "group": "OH(Sn), which leaves", "length_ang": 3.167, "bond_order": 0.05, "charge": -0.91, "hydrogen_bonds_accepted": 0}, {"atoms": "Sn6–O7", "group": "OH", "length_ang": 1.989, "bond_order": 0.68, "charge": -0.93, "hydrogen_bonds_accepted": 0, "angle_from_the_leaving_atom": 174}, {"atoms": "Sn6–O8", "group": "OH", "length_ang": 2.012, "bond_order": 0.61, "charge": -0.86, "hydrogen_bonds_accepted": 1, "angle_from_the_leaving_atom": 73}, {"atoms": "Sn6–O9", "group": "OH", "length_ang": 2.01, "bond_order": 0.61, "charge": -0.87, "hydrogen_bonds_accepted": 2, "angle_from_the_leaving_atom": 62}, {"atoms": "Sn6–F10", "group": "F", "length_ang": 2.01, "bond_order": 0.48, "charge": -0.67, "hydrogen_bonds_accepted": 0, "angle_from_the_leaving_atom": 88}, {"atoms": "Sn6–O12", "group": "OH₂", "length_ang": 2.134, "bond_order": 0.4, "charge": -0.74, "hydrogen_bonds_accepted": 0, "angle_from_the_leaving_atom": 86}]}, {"point": "the products' complex", "molecules": "SnCH₁₀O₅ + SnH₈O₅F⁺", "free_energy_at_25_C_kJ_per_mol": {"ωB97M-V": -104.3, "PBE0-D3(BJ)": -80.1, "r²SCAN-D4": -107.7, "LC-ωPBE-D3(BJ)": -98.0, "ωB97M-V in C-PCM": -119.2}, "energy_without_thermal_terms_by_ωB97M-V_kJ_per_mol": -173.8, "centre": "Sn6", "centre's_charge": 2.02, "centre's_neighbours": [{"atoms": "Sn6–O5", "group": "OH(Sn), which leaves", "length_ang": 4.101, "bond_order": 0, "charge": -0.85, "hydrogen_bonds_accepted": 1}, {"atoms": "Sn6–O4", "group": "OH₂", "length_ang": 2.153, "bond_order": 0.37, "charge": -0.74, "hydrogen_bonds_accepted": 0}, {"atoms": "Sn6–O7", "group": "OH₂", "length_ang": 2.154, "bond_order": 0.37, "charge": -0.73, "hydrogen_bonds_accepted": 0}, {"atoms": "Sn6–O8", "group": "OH₂", "length_ang": 2.136, "bond_order": 0.4, "charge": -0.75, "hydrogen_bonds_accepted": 0}, {"atoms": "Sn6–O9", "group": "OH", "length_ang": 2.012, "bond_order": 0.63, "charge": -0.96, "hydrogen_bonds_accepted": 0}, {"atoms": "Sn6–F10", "group": "F", "length_ang": 2.01, "bond_order": 0.46, "charge": -0.68, "hydrogen_bonds_accepted": 0}, {"atoms": "Sn6–O14", "group": "OH", "length_ang": 2.014, "bond_order": 0.62, "charge": -0.96, "hydrogen_bonds_accepted": 0}]}], "barrier": {"at_25_C_kJ_per_mol": {"ωB97M-V": 48.3, "PBE0-D3(BJ)": 37.6, "r²SCAN-D4": 48.4, "LC-ωPBE-D3(BJ)": 46.3, "ωB97M-V in C-PCM": 53.9}, "range_over_the_methods_kJ_per_mol": 16.3, "that_range_as_percent_of_ωB97M-V's_barrier": 34, "by_ωB97M-V_it_runs": "from intermediate 1 to saddle 2", "its_parts_by_ωB97M-V_kJ_per_mol": {"energy_in_a_vacuum": -2.8, "the_continuum": 46.1, "zero_point_energy": 2.7, "thermal_enthalpy": -3.6, "minus_T_times_entropy": 5.9}, "the_same_rise_by_the_structures'_B3LYP-D4_kJ_per_mol": 38.8}, "rates": [{"celsius": 25, "barrier_by_ωB97M-V_kJ_per_mol": 48.3, "log10_of_the_rate_per_second_with_1_mol_per_L_of_etchant_with_its_parts_together": {"ωB97M-V": 4.3, "PBE0-D3(BJ)": 6.2, "r²SCAN-D4": 4.3, "LC-ωPBE-D3(BJ)": 4.7, "ωB97M-V in C-PCM": 3.4}}, {"celsius": 80, "barrier_by_ωB97M-V_kJ_per_mol": 49.6, "log10_of_the_rate_per_second_with_1_mol_per_L_of_etchant_with_its_parts_together": {"ωB97M-V": 5.5, "PBE0-D3(BJ)": 7.2, "r²SCAN-D4": 5.5, "LC-ωPBE-D3(BJ)": 5.8, "ωB97M-V in C-PCM": 4.7}}], "another_path": {"mechanism": "binding first: the metal takes a new group, beside its waters or in place of one, and the bond breaks afterwards", "points": ["the reactants' complex", {"point": "saddle 3", "what": "Between the two ends of its descents, Sn6–F10 forms.", "unstable_mode_per_cm": "97i", "that_mode_mostly_changes": ["Sn6–F10"], "free_energy_at_25_C_kJ_per_mol": {"ωB97M-V": -54.1, "PBE0-D3(BJ)": -33.5, "r²SCAN-D4": -57.7, "LC-ωPBE-D3(BJ)": -43.1, "ωB97M-V in C-PCM": -67.9}, "energy_without_thermal_terms_by_ωB97M-V_kJ_per_mol": -142.9, "centre": "Sn6", "centre's_charge": 1.95, "centre's_neighbours": [{"atoms": "Sn6–O5", "group": "O(Sn), which leaves", "length_ang": 1.974, "bond_order": 0.67, "charge": -1.02, "hydrogen_bonds_accepted": 0}, {"atoms": "Sn6–O3", "group": "OH", "length_ang": 1.997, "bond_order": 0.67, "charge": -0.94, "hydrogen_bonds_accepted": 0, "angle_from_the_leaving_atom": 142}, {"atoms": "Sn6–O7", "group": "OH", "length_ang": 2.058, "bond_order": 0.53, "charge": -0.88, "hydrogen_bonds_accepted": 1, "angle_from_the_leaving_atom": 94}, {"atoms": "Sn6–O8", "group": "OH", "length_ang": 1.998, "bond_order": 0.66, "charge": -0.94, "hydrogen_bonds_accepted": 0, "angle_from_the_leaving_atom": 109}, {"atoms": "Sn6–O9", "group": "OH₂", "length_ang": 2.281, "bond_order": 0.29, "charge": -0.72, "hydrogen_bonds_accepted": 0, "angle_from_the_leaving_atom": 81}, {"atoms": "Sn6–F10", "group": "F", "length_ang": 2.904, "bond_order": 0.07, "charge": -0.66, "hydrogen_bonds_accepted": 3, "angle_from_the_leaving_atom": 80}]}, {"point": "intermediate 2", "what": "an intermediate with the bond whole, and a new group other than water on the metal", "molecules": "Sn₂CH₁₄O₈F⁺ + 2 H₂O", "free_energy_at_25_C_kJ_per_mol": {"ωB97M-V": -106.9, "PBE0-D3(BJ)": -87.8, "r²SCAN-D4": -109.1, "LC-ωPBE-D3(BJ)": -98.4, "ωB97M-V in C-PCM": -121.4}, "energy_without_thermal_terms_by_ωB97M-V_kJ_per_mol": -197.1, "centre": "Sn6", "centre's_charge": 1.98, "centre's_neighbours": [{"atoms": "Sn6–O5", "group": "O(Sn), which leaves", "length_ang": 2.015, "bond_order": 0.59, "charge": -1.0, "hydrogen_bonds_accepted": 1}, {"atoms": "Sn6–O7", "group": "OH₂", "length_ang": 2.2, "bond_order": 0.34, "charge": -0.72, "hydrogen_bonds_accepted": 0, "angle_from_the_leaving_atom": 88}, {"atoms": "Sn6–O8", "group": "OH", "length_ang": 2.05, "bond_order": 0.54, "charge": -0.89, "hydrogen_bonds_accepted": 1, "angle_from_the_leaving_atom": 90}, {"atoms": "Sn6–O9", "group": "OH", "length_ang": 2.009, "bond_order": 0.64, "charge": -0.95, "hydrogen_bonds_accepted": 0, "angle_from_the_leaving_atom": 178}, {"atoms": "Sn6–F10", "group": "F", "length_ang": 2.039, "bond_order": 0.42, "charge": -0.64, "hydrogen_bonds_accepted": 1, "angle_from_the_leaving_atom": 88}, {"atoms": "Sn6–O12", "group": "OH₂", "length_ang": 2.211, "bond_order": 0.33, "charge": -0.72, "hydrogen_bonds_accepted": 0, "angle_from_the_leaving_atom": 91}]}, {"point": "saddle 4", "what": "Between the two ends of its descents, H20 moves from O7 to O14 and H25 moves from O14 to O5.", "unstable_mode_per_cm": "287i", "that_mode_mostly_changes": ["O7–H20", "O5–H25", "O14–H20"], "free_energy_at_25_C_kJ_per_mol": {"ωB97M-V": -87.6, "PBE0-D3(BJ)": -74.3, "r²SCAN-D4": -98.8, "LC-ωPBE-D3(BJ)": -83.2, "ωB97M-V in C-PCM": -101.5}, "energy_without_thermal_terms_by_ωB97M-V_kJ_per_mol": -170.0, "centre": "Sn6", "centre's_charge": 1.98, "centre's_neighbours": [{"atoms": "Sn6–O5", "group": "O(Sn), which leaves", "length_ang": 2.064, "bond_order": 0.51, "charge": -0.97, "hydrogen_bonds_accepted": 1}, {"atoms": "Sn6–O7", "group": "OH", "length_ang": 2.09, "bond_order": 0.49, "charge": -0.86, "hydrogen_bonds_accepted": 1, "angle_from_the_leaving_atom": 88}, {"atoms": "Sn6–O8", "group": "OH", "length_ang": 2.056, "bond_order": 0.53, "charge": -0.89, "hydrogen_bonds_accepted": 1, "angle_from_the_leaving_atom": 88}, {"atoms": "Sn6–O9", "group": "OH", "length_ang": 2.021, "bond_order": 0.62, "charge": -0.96, "hydrogen_bonds_accepted": 0, "angle_from_the_leaving_atom": 175}, {"atoms": "Sn6–F10", "group": "F", "length_ang": 2.043, "bond_order": 0.42, "charge": -0.64, "hydrogen_bonds_accepted": 1, "angle_from_the_leaving_atom": 87}, {"atoms": "Sn6–O12", "group": "OH₂", "length_ang": 2.237, "bond_order": 0.32, "charge": -0.72, "hydrogen_bonds_accepted": 0, "angle_from_the_leaving_atom": 89}], "other_changing_bonds": [{"atoms": "O5–H25", "length_ang": 1.387, "bond_order": 0.27}, {"atoms": "O7–H20", "length_ang": 1.393, "bond_order": 0.28}, {"atoms": "O14–H20", "length_ang": 1.087, "bond_order": 0.56}, {"atoms": "O14–H25", "length_ang": 1.087, "bond_order": 0.56}]}, "intermediate 1", "saddle 2", "the products' complex"], "barrier_at_25_C_kJ_per_mol": {"ωB97M-V": 48.3, "PBE0-D3(BJ)": 39.5, "r²SCAN-D4": 48.4, "LC-ωPBE-D3(BJ)": 46.3, "ωB97M-V in C-PCM": 53.9}}, "net_reaction": {"about": "That bond's reaction with the neutral reagent, between separate molecules in the continuum with no explicit water, each at 1 mol/L but for water, which is pure. Against eight measured equilibria, ωB97M-V's net reactions are 28 kJ/mol (109%) too favourable for the four in which HF replaces a borate's OH, and 6 (47%) off on average for the rest. Against the NBS tables (Wagman et al., J. Phys. Chem. Ref. Data 11, Suppl. 2, 1982), ωB97M-V in SMD hydrates a lone HF 14 kJ/mol (43%) too weakly, and a water 4 kJ/mol (16%) too strongly, which by itself makes the side with HF too high.", "smiles": "F + [CH3][Sn]([OH])([OH])[O][Sn]([OH])([OH])[OH] >> [CH3][Sn]([OH])([OH])[OH] + [OH][Sn]([OH])([OH])[F]", "free_energy_at_25_C_kJ_per_mol": {"ωB97M-V": -31.3, "PBE0-D3(BJ)": -28.5, "r²SCAN-D4": -31.0, "LC-ωPBE-D3(BJ)": -32.2, "CCSD(T)": -22.8, "ωB97M-V in C-PCM": -22.8}, "energy_without_thermal_terms_by_ωB97M-V_kJ_per_mol": -9.3}, "starts_in_the_search": 11010, "series": ["Sn(OH)–OSn(OH)₂CH₃, with OH or CH₃ on the centre, in which what changes is the number of CH₃ groups on the centre", "Sn(OH)₃–OSn(OH)₂CH₃ with each etchant"], "structures_ang": {"the separate cluster": ["C 1.131 -0.032 -2.903", "Sn -0.026 0.594 -1.240", "O 0.807 1.828 0.129", "O -1.703 1.560 -1.751", "O -0.680 -0.876 -0.050", "Sn -0.523 -1.006 1.907", "O 0.363 0.633 2.590", "O 0.402 -2.670 2.458", "O -2.261 -1.334 2.800", "H 0.543 -0.776 -3.456", "H 2.060 -0.470 -2.515", "H 1.336 0.851 -3.522", "H 1.737 2.027 -0.071", "H -2.238 1.785 -0.972", "H 0.610 1.175 1.798", "H 1.297 -2.720 2.083", "H -2.856 -0.569 2.715"], "the reactants' complex": ["C 0.902 -0.616 3.087", "Sn 0.596 0.566 1.351", "O 0.421 2.019 -0.041", "O -1.592 0.918 1.644", "O -0.030 -0.903 -0.054", "Sn -1.313 -0.919 -1.749", "O -2.666 -0.098 -0.445", "O -2.336 -0.724 -3.475", "O -1.692 -2.891 -1.527", "F 2.567 -0.337 -1.871", "O -0.661 1.130 -2.163", "O 0.549 -1.334 -2.827", "O 2.591 0.346 0.469", "O 1.267 2.409 2.630", "H 0.209 -0.264 3.862", "H 0.691 -1.657 2.811", "H 1.946 -0.492 3.402", "H 1.418 -0.923 -2.406", "H -1.961 0.487 2.433", "H -3.331 0.444 -0.899", "H -2.107 0.548 0.832", "H 3.168 -0.270 0.949", "H -0.121 2.759 0.276", "H -0.071 1.227 -2.930", "H 1.100 2.352 3.587", "H -0.190 1.551 -1.355", "H 0.952 3.287 2.353", "H 0.710 -2.283 -2.957", "H 0.616 -1.627 -0.106", "H -1.413 -3.203 -0.651", "H -2.807 -1.545 -3.685", "H 2.589 0.045 -0.542"], "saddle 1": ["C -2.859 2.251 0.249", "Sn -1.253 0.860 0.189", "O 2.219 -2.041 1.870", "O -0.256 1.228 -1.585", "O 0.148 -0.618 0.593", "Sn 2.281 -0.881 0.244", "O 2.450 1.052 0.828", "O 4.209 -1.094 -0.344", "O 1.620 -1.750 -1.444", "F 2.101 1.427 -1.909", "O -2.369 -0.749 -0.829", "O -2.047 -0.011 2.199", "O 0.162 2.001 1.420", "O -0.880 -2.575 -1.863", "H -2.664 2.959 1.065", "H -3.786 1.690 0.425", "H -2.886 2.763 -0.721", "H 3.077 -2.473 2.009", "H -0.711 1.894 -2.124", "H 2.718 1.569 0.045", "H 1.072 1.352 -1.766", "H 0.124 2.965 1.299", "H -3.072 -1.159 -0.297", "H 0.068 -2.308 -1.708", "H -0.274 -1.493 0.607", "H 2.353 -2.067 -1.997", "H -3.014 -0.097 2.255", "H -1.684 -0.869 2.482", "H -1.802 -1.507 -1.224", "H -0.980 -3.438 -1.431", "H 4.805 -0.581 0.225", "H 1.128 1.699 1.236"], "intermediate 1": ["C 0.095 1.689 2.756", "Sn -0.672 0.959 0.918", "O -1.678 -0.865 1.638", "O -2.557 2.299 1.302", "O 0.865 -0.365 0.307", "Sn 0.949 -2.177 -0.829", "O -0.744 -1.407 -2.029", "O -0.503 -2.797 0.486", "O 2.565 -2.846 0.189", "F 0.734 -3.834 -1.960", "O 0.295 2.504 -0.372", "O 2.054 -1.189 -2.228", "O -1.753 0.563 -0.742", "O 1.617 1.465 -2.345", "H 0.060 2.786 2.726", "H -0.535 1.295 3.564", "H 1.126 1.325 2.845", "H -1.092 -3.459 0.091", "H -2.744 2.532 2.227", "H -0.479 -1.130 -2.922", "H -3.390 1.960 0.933", "H -1.853 1.351 -1.300", "H -1.623 -0.991 2.600", "H 0.900 3.106 0.093", "H 1.725 0.086 0.272", "H 2.297 -3.352 0.972", "H 1.774 0.479 -2.296", "H 2.998 -1.403 -2.150", "H -1.182 -0.597 -1.587", "H 0.814 2.103 -1.155", "H -1.259 -1.708 1.200", "H 1.196 1.619 -3.204"], "saddle 2": ["C -2.867 2.781 -1.268", "Sn -1.367 1.409 -0.682", "O -2.588 0.227 0.786", "O 0.291 2.255 -1.900", "O -0.848 -0.255 -1.645", "Sn 2.072 -1.177 -0.838", "O 3.812 -1.910 -0.210", "O 2.264 0.570 -1.816", "O 0.523 -2.295 -0.212", "F 2.170 -2.197 -2.567", "O -1.168 -1.745 1.776", "O 1.826 0.029 0.905", "O -0.114 1.719 0.873", "O 1.174 -1.174 3.139", "H -3.815 2.460 -0.819", "H -2.918 2.767 -2.364", "H -2.567 3.771 -0.900", "H -3.432 -0.113 0.441", "H 0.600 3.138 -1.638", "H 4.084 -1.502 0.628", "H 1.096 1.635 -1.870", "H -0.562 1.644 1.732", "H -2.095 -0.562 1.185", "H -1.684 -2.527 2.026", "H -0.878 -1.040 -1.069", "H -0.584 -2.029 1.020", "H 1.666 -0.484 1.762", "H 1.077 0.723 0.872", "H 0.279 -1.456 2.836", "H 0.388 -3.069 -0.782", "H 2.518 0.404 -2.740", "H 1.648 -1.997 3.336"], "the products' complex": ["C -3.248 1.600 -0.325", "Sn -1.621 0.397 0.342", "O -2.307 0.918 2.560", "O 1.951 1.174 -0.919", "O -0.503 -0.913 1.423", "Sn 3.009 -0.687 -0.683", "O 2.007 -0.825 1.219", "O 1.249 -1.615 -1.461", "O 4.474 0.205 0.367", "F 3.634 -2.575 -0.398", "O -0.977 -0.566 -1.386", "O -3.154 -1.441 0.594", "O -0.013 1.691 0.527", "O 3.807 -0.447 -2.517", "H -3.525 1.258 -1.331", "H -2.903 2.643 -0.350", "H -4.085 1.482 0.374", "H -1.611 0.787 3.225", "H 1.114 1.390 -0.310", "H 0.967 -0.857 1.268", "H -2.634 1.824 2.692", "H -0.268 2.619 0.406", "H 0.286 -1.129 -1.424", "H -1.194 -0.095 -2.206", "H -0.821 -1.825 1.337", "H 2.314 -0.184 1.883", "H -3.582 -1.465 1.467", "H -3.884 -1.419 -0.047", "H 1.703 1.368 -1.838", "H 5.281 0.280 -0.166", "H 1.131 -2.534 -1.170", "H 3.406 -1.059 -3.154"], "saddle 3": ["C -2.793 2.246 0.586", "Sn -1.165 0.894 0.484", "O 3.483 -0.858 -0.968", "O -0.246 1.625 -1.359", "O 0.102 -0.605 0.656", "Sn 2.050 -0.829 0.423", "O 2.487 1.043 1.158", "O 2.775 -1.787 2.018", "O 1.344 -2.836 -0.400", "F 1.284 -0.035 -2.263", "O -2.256 -0.590 -0.806", "O -1.872 -0.003 2.506", "O 0.284 2.253 1.486", "O -0.437 -1.935 -2.180", "H -2.715 2.789 1.536", "H -3.722 1.664 0.538", "H -2.708 2.929 -0.269", "H 3.021 -0.563 -1.779", "H 0.182 2.494 -1.287", "H 3.186 1.491 0.656", "H 0.443 0.962 -1.780", "H 1.233 1.852 1.411", "H -2.938 -0.218 -1.391", "H -1.638 -1.139 -1.380", "H -0.644 -2.365 -3.023", "H 2.051 -3.339 -0.840", "H -2.832 -0.036 2.662", "H -1.534 -0.900 2.672", "H 0.218 -1.202 -2.373", "H 0.639 -2.682 -1.091", "H 2.609 -2.742 1.968", "H 0.111 2.423 2.427"], "intermediate 2": ["C -2.429 2.741 -0.545", "Sn -0.895 1.509 0.232", "O -2.201 0.447 1.714", "O 0.729 2.426 -1.030", "O -0.297 -0.242 -0.453", "Sn 1.522 -1.106 -0.395", "O 0.922 -2.285 -2.153", "O 2.275 0.435 -1.519", "O 3.310 -2.023 -0.355", "F 0.688 -2.605 0.707", "O -1.257 -1.879 2.407", "O 1.989 -0.127 1.532", "O 0.350 1.867 1.789", "O -1.585 -1.585 -2.343", "H -2.125 3.783 -0.387", "H -3.359 2.508 -0.011", "H -2.513 2.514 -1.616", "H -3.121 0.319 1.429", "H 1.180 3.192 -0.637", "H -0.053 -2.133 -2.378", "H 1.444 1.728 -1.247", "H 1.417 0.690 1.735", "H -0.532 -2.154 1.796", "H -0.856 -1.858 3.289", "H -1.307 -1.008 -1.579", "H -1.845 -0.463 1.994", "H 2.920 0.139 1.625", "H -0.117 1.855 2.640", "H -2.194 -2.241 -1.969", "H 3.261 -2.856 0.141", "H 3.240 0.510 -1.459", "H 1.438 -2.096 -2.956"], "saddle 4": ["C -2.431 2.782 -0.437", "Sn -0.892 1.512 0.267", "O -2.174 0.416 1.742", "O 0.713 2.417 -1.006", "O -0.320 -0.236 -0.473", "Sn 1.519 -1.170 -0.528", "O 0.852 -2.258 -2.183", "O 2.250 0.451 -1.560", "O 3.353 -2.011 -0.416", "F 0.692 -2.624 0.645", "O -1.262 -1.946 2.329", "O 2.006 -0.199 1.427", "O 0.388 1.813 1.800", "O -1.467 -1.486 -2.230", "H -3.354 2.530 0.099", "H -2.530 2.605 -1.516", "H -2.118 3.815 -0.235", "H -3.104 0.314 1.480", "H 1.179 3.174 -0.614", "H -0.495 -1.955 -2.366", "H 1.421 1.711 -1.247", "H 1.455 0.616 1.666", "H -0.524 -2.198 1.721", "H -0.885 -1.982 3.221", "H -1.137 -0.858 -1.406", "H -1.827 -0.510 1.981", "H 2.942 0.057 1.496", "H -0.057 1.766 2.662", "H -2.082 -2.154 -1.880", "H 3.308 -2.882 0.010", "H 3.210 0.552 -1.464", "H 1.367 -2.059 -2.982"]}, "run_times": ["search by a learned potential (OrbMol-v2) plus a model of solvation (32 atoms): 1,125 s on 32 vCPUs (AMD EPYC).", "convergence of saddles, with the descents to their ends, by B3LYP-D4 in C-PCM water, in PySCF, 7 runs (32 atoms): 683 to 1,589 s each on 16 vCPUs (AMD EPYC, Intel Xeon).", "relaxation of the lowest candidates by B3LYP-D4 in C-PCM water, in PySCF, 8 runs (32 atoms): 508 to 827 s each on 16 vCPUs (AMD EPYC).", "search by a learned potential (OrbMol-v2) plus a model of solvation, 6 runs (11 to 32 atoms): 76 to 2,608 s each on 16 vCPUs (AMD EPYC, Intel Xeon).", "vibrations by B3LYP-D4 in C-PCM water, in PySCF, 11 runs (32 atoms): 1,056 to 1,413 s each on 32 vCPUs (AMD EPYC, Intel Xeon).", "def2-TZVPD single points in PySCF, in four functionals in SMD water, and in ωB97M-V also in C-PCM and a vacuum, 15 runs (32 atoms): 912 to 1,560 s each on 8 vCPUs (AMD EPYC, Intel Xeon).", "relaxation of the lowest candidates by B3LYP-D4 in C-PCM water, in PySCF (17 atoms): 384 s on 8 vCPUs (AMD EPYC).", "vibrations by B3LYP-D4 in C-PCM water, in PySCF (17 atoms): 332 s on 16 vCPUs (AMD EPYC).", "relaxation of the lowest candidates by B3LYP-D4 in C-PCM water, in PySCF, 8 runs (2 to 15 atoms): 12 to 165 s each on 4 vCPUs (AMD EPYC, Intel Xeon).", "vibrations by B3LYP-D4 in C-PCM water, in PySCF, 4 runs (2 to 15 atoms): 7 to 311 s each on 4 vCPUs (AMD EPYC, Intel Xeon).", "search by a learned potential (OrbMol-v2) plus a model of solvation, 2 runs (2 to 8 atoms): 11 to 213 s each on 4 vCPUs (AMD EPYC).", "def2-TZVPD single points in PySCF, in four functionals in SMD water, and in ωB97M-V also in C-PCM and a vacuum, 5 runs (2 to 17 atoms): 11 to 413 s each on 4 vCPUs (AMD EPYC, Intel Xeon)."]}